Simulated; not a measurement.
{"formula": "Ga2TeSeS", "space_group": "Cc", "property": "spin–orbit splittings at the band edges", "method": {"name": "r²SCAN with spin–orbit coupling", "program": "dft", "known_error": "In our tests on 11 semiconductors with no atom heavier than tellurium, r²SCAN's split-off energies were typically 5% under the measured ones (in Carrier and Wei, arXiv:cond-mat/0403409), while its gaps are usually too narrow, and its spin splittings have had only one test against measurement (Sakano et al., arXiv:1205.3005)."}, "notes": ["The bands, and so the gap, were made self-consistent with spin–orbit coupling, with no atom moved.", "Coordinates of k are in the reciprocal axes of the conventional cell.", "The remaining notes are on the crystal's structure and ground state.", "The gap in r²SCAN+rVV10 is typically 20 to 30% too narrow, by our tests.", "With spin–orbit coupling a gap in r²SCAN+rVV10 is usually too narrow, so it needn't be nearer the real one than the gap without."], "caution": "Some of these results are doubtful; see the notes after them.", "structure": {"cell": {"a": 11.988, "b": 6.655, "c": 7.566, "beta": 120.22}, "sites": [["Ga", "4a", 0, 0.0626, 0], ["Ga", "4a", 0.1487, 0.3997, 0.4877], ["Te", "4a", 0.3522, 0.3692, 0.1042], ["Se", "4a", 0.0201, 0.414, 0.112], ["S", "4a", 0.1892, 0.0902, 0.6132]], "relaxed_in": "r²SCAN+rVV10", "starting_structure": "a calculated one from the Open Quantum Materials Database"}, "values": {"r²SCAN_gap_without_the_coupling_eV": 1.91, "r²SCAN_gap_with_the_coupling_eV": 1.77, "valence_top_at": "near k = (0, 0.01, 0)", "conduction_bottom_at": "near k = (0, 0.01, 0)", "valence_spin_splitting_meV": 8, "valence_spin_splitting_coefficient_α_eV_Å": 0.29, "conduction_spin_splitting_meV": 11, "conduction_spin_splitting_coefficient_α_eV_Å": 0.41}, "ground_state": {"method": "r²SCAN+rVV10", "program": "dft", "energy_above_hull_meV_per_atom": 40, "magnetic_order": "none"}, "notes_on_the_results": {"notes": ["Without the coupling, the valence edge at Γ has three levels within 417 meV. With it, the second pair of levels there lies 184 meV lower than the first, and the third 621 meV lower. The closest fit to one threefold level has a split-off energy of 375 meV. That doesn't count as a value, since levels so far apart may be unrelated, and fit by chance.", "Without the coupling, the conduction edge isn't a threefold level that lies clear of the other bands, so it gets no split-off energy.", "Spins at the valence edge: the band's two branches lie 7.7 meV apart. The edge lies 0.013 Å⁻¹ from Γ, where time reversal makes them meet, and 1.4 meV higher than the band there. Near Γ they part by 2αk, with a linear coefficient α of 0.29 eV Å along [0 1 0], 0.10 roughly along [1 0 −1], and next to nothing at right angles to both. The spins keep mostly to one axis, along [1 0 1]. Their component along it makes up 100% of their squared length, with each direction of k weighted by its splitting squared. But the spin–orbit field that splits the branches keeps less to one axis than the spins do, since they follow it more fully along some axes than along others. The field's share, which is the largest α² over the sum of α² along α's three principal axes, is 89%, and counts as the overall share. Rashba's pattern makes up 48% of the spins' squared length, with the same weights.", "Spins at the conduction edge: the band's two branches lie 11 meV apart. The edge lies 0.013 Å⁻¹ from Γ, where time reversal makes them meet, and 2.3 meV lower than the band there. Near Γ they part by 2αk, with a linear coefficient α of 0.41 eV Å along [0 1 0], 0.23 along [3 0 −1], and next to nothing at right angles to both. The spins circle round the point at right angles to k, in Rashba's pattern. Their component along any one axis makes up at most 80% of their squared length, with each direction of k weighted by its splitting squared. But the spin–orbit field that splits the branches keeps less to one axis than the spins do, since they follow it more fully along some axes than along others. The field's share, which is the largest α² over the sum of α² along α's three principal axes, is 76%, and counts as the overall share. Rashba's pattern makes up 86% of the spins' squared length, with the same weights."]}, "run_times": {"this_property": ["r²SCAN single point, 2 runs (10 atoms): 13 s (36 k-points) and 25 s (144 k-points) on 4 vCPUs (AMD EPYC).", "r²SCAN single point with band energies (10 atoms, 36 k-points, bands at 88 k-points): 11 s on 16 vCPUs (AMD EPYC).", "r²SCAN single point with band energies (10 atoms, 36 k-points, bands at 20 k-points): 18 s on 4 vCPUs (AMD EPYC).", "r²SCAN+SOC single point with band energies (10 atoms, 36 k-points, with a search for the band edges over many further k-points): 45 s on 16 vCPUs (AMD EPYC).", "Together these used 19 vCPU-minutes."]}}